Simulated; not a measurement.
{"formula": "MnFe", "space_group": "Pmmn", "property": "orbital make-up of the electronic states", "method": {"name": "r²SCAN, with Löwdin's projections of the states", "program": "our DFT code", "known_error": "In our tests on 61 crystals, our DFT code and VASP agreed within 0.05 eV on a centre and 1 point on a share nine times in ten, but another choice of orbitals often changes a share by 10 to 60% of itself, and typically moves a centre by 0.1 eV, or by 0.3 for an early metal's d and 0.7 for a metal's p."}, "notes": ["Our DFT code projects the states on free atoms' orbitals, made orthogonal by Löwdin's method, and our own script averages over energy, so counts and shares are approximate.", "A shell's centre is the mean energy of the middle 80% of its filled states, over all its element's atoms, and its marks are the means around their 10% and 90% points. Its count includes its share of the bonds, so a formally empty shell has one too.", "Energies are from the Fermi level, and states are counted down to −12 eV. A shell may have gaps between its marks, so its centre is a mean and needn't be a level. Weight in a distant band can pull a mark far out, and the centre too.", "Densities of states are of both spins, and are converged to about 5%, except beside narrow peaks and in dips. Those at the Fermi level are averaged over about 0.1 eV, so beside a steep edge they take in its tail.", "The rest of the states lies in shells that aren't named, such as most elements' outer s, or in no orbital, as between the atoms. Most metals' empty p shells aren't projected on, so their neighbours' counts and shares take in part of that weight.", "The remaining notes are on the crystal's structure and ground state.", "r²SCAN puts the magnetic metals Cr, Fe and Co too low in energy beside many of their compounds, so one that has been made can seem unstable, most of all where that element is among its competing phases.", "r²SCAN can give a metal moments that are too large, or that the real one lacks, and can choose the wrong order.", "r²SCAN's large moments on Mn made several metals' volumes over 5% too large in our tests."], "caution": "The crystal's structure or ground state is in some doubt; see the notes after the results.", "structure": {"origin_choice": 2, "cell": {"a": 3.023, "b": 3.972, "c": 4.189}, "sites": [["Mn", "2a", 0.25, 0.25, 0.0199], ["Fe", "2b", 0.25, 0.75, 0.4942]], "relaxed_in": "r²SCAN", "starting_structure": "a calculated one from the Open Quantum Materials Database"}, "values": {"filled_shells": {"Mn 3d": {"electrons_per_atom": 5.7, "centre_eV": -3.23, "lower_mark_eV": -4.7, "upper_mark_eV": -1.1}, "Fe 3d": {"electrons_per_atom": 6.7, "centre_eV": -2.8, "lower_mark_eV": -4.7, "upper_mark_eV": -1.0}}, "states_at_the_fermi_level_per_eV_per_atom": 0.41, "mean_states_per_eV_per_atom_in_ranges_from_the_fermi_level": {"−1.5 to 0 eV": 0.99, "−0.3 to 0 eV": 0.38, "0 to 0.3 eV": 0.57, "0 to 1.5 eV": 1.05}, "shares_at_the_fermi_level_percent": {"Fe 3d": 43, "Mn 3d": 34, "the rest": 22}, "states_at_the_fermi_level_per_eV_per_atom_of_its_element": {"Mn 3d": 0.28, "Fe 3d": 0.35}}, "ground_state": {"method": "r²SCAN", "program": "our DFT code", "energy_above_hull_meV_per_atom": 48, "magnetic_order": "antiferromagnetic"}, "notes_on_the_results": {"notes": ["Within 1.5 eV of the Fermi level the density of states, per eV and atom and averaged over about 0.1 eV, is highest (1.52) at the lower end of that range. Within 1.5 eV of the Fermi level it is lowest (0.38) at −0.20 eV.", "The remaining notes are on the crystal's structure and ground state.", "The crystal's relaxation began in space group P-6m2 with 2 atoms in the primitive cell, and didn't keep that symmetry.", "Against the structure on which the magnetic orders were first compared, the lowest one's relaxation strains the crystal by up to 15.7% and shifts atoms by up to 0.40 Å."]}, "run_times": {"this_property": ["Our DFT code, r²SCAN single point with density of states (8 atoms, 540 k-points, 2,992-point k-mesh for the density of states, spin-polarised): 28 s on 16 vCPUs (AMD EPYC)."]}}